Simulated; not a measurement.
{"formula": "Cu2CdSiSe3S", "space_group": "Cm", "property": "point defect", "of": {"defect": "N on S's site"}, "method": {"name": "HSE06 supercell at one k-point, with the atoms held where r²SCAN left them after a search in PBEsol, and corrected for its size", "program": "VASP 6.6.1, with our DFT code for the band gap and the permittivities, our DFT code for the step to the valence-band top, and pydefect 0.10.1 for the correction", "known_error": "Only two deep acceptors' levels were checked, which were 0.06 and 0.13 eV deeper than measured. Any check of this hybrid's levels against measurement, here or in the notes, used r²SCAN's step from the supercell's highest filled level to the valence-band top. None was repeated with the hybrid's own step, which is used here. That step is calculated in our DFT code, and is taken to be the same in VASP."}, "notes": ["Charges from +1 to −1 were calculated, in a supercell of 48 atoms whose images lie 10.4 Å apart. There, at one mean-value k-point, away from Γ, VASP relaxed eleven defect structures with PBEsol, and then, with r²SCAN, the best at each charge that the defect held. A relaxation stops, often at its first step in the second functional, once it is predicted to gain under 4 meV more in the first or 8 meV in the second, and that gain is counted. One that runs out of steps may have up to 50 meV left. The size correction (after Kumagai and Oba) uses a static permittivity of 10.1 to 11.2 by axis.", "Only the nearest neighbours are listed, so longer bonds may be left out.", "The remaining notes are on the crystal's structure and ground state.", "r²SCAN puts Cu's and Ag's filled d levels too high, so such a compound's gap is typically 0.6 to 1.1 eV too narrow, and can close."], "caution": "Some of these results are doubtful; see the notes after them.", "structure": {"cell": {"a": 7.996, "b": 8.022, "c": 6.658, "beta": 126.3}, "sites": [["Cu", "4b", 0, 0.2357, 0], ["Cd", "2a", 0.4883, 0, 0.4791], ["Si", "2a", 0.9994, 0, 0.4806], ["Se", "2a", 0.6423, 0, 0.2172], ["Se", "4b", 0.1274, 0.2235, 0.7484], ["S", "2a", 0.0897, 0, 0.2321]], "relaxed_in": "r²SCAN", "starting_structure": "a calculated one from the Open Quantum Materials Database"}, "values": {"host_band_gap_eV": 1.67, "stable_charges": [0, -1], "transition_levels": [{"charges": "0/-1", "above_valence_band_eV": null, "below_conduction_band_eV": null}]}, "ground_state": {"method": "r²SCAN", "program": "our DFT code", "energy_above_hull_meV_per_atom": 7, "magnetic_order": "none"}, "notes_on_the_results": {"notes": ["VASP then ran HSE06 on two of the defect's structures and on the perfect cell, with the atoms held. Those are the states that were stable in r²SCAN or might become so, and the hybrid hasn't tested any other charge. The valence-band top is the perfect cell's highest level, moved by HSE06's own step from its k-point to the true top, and the gap of 1.7 eV is HSE06's by our DFT code. The step from the perfect cell's highest filled level to the valence-band top is 0.26 eV, by two HSE06 runs in our DFT code on r²SCAN's structures: the perfect supercell at its one k-point, and the crystal's own cell on a k-mesh. Having only one k-point shifts that level, usually downwards through the exact exchange, and counting the step from it cancels that error.", "A carrier that is widely spread in r²SCAN isn't shown to be localised in the hybrid. In so small a cell its exchange with itself and the size correction then make its level too deep, so that isn't settled. In our tests such acceptors came out 0.15 to 0.35 eV deeper than measured.", "As the Fermi level rises through the gap, the defect's charge goes from 0 to −1. (0/−1) isn't settled, and came out 0.27 eV above the valence-band top and 1.40 eV below the conduction-band bottom. No positive state was found to be stable in the gap.", "Counting from the valence-band top, the study from r²SCAN's energies, in the same gap, has (0/−1) at 0.09 eV.", "At a charge of −1, it has 1 Si at 1.69 Å, 2 Cu at 1.96 Å and 1 Cd at 2.22 Å, where S had 1 Si at 2.16 Å, 2 Cu at 2.27 Å and 1 Cd at 2.58 Å. At a charge of 0, with one unpaired electron and 62% of the atoms' spin on two Cu and one N, it has 1 Si at 1.70 Å, 2 Cu at 1.95 Å and 1 Cd at 2.24 Å, where S had 1 Si at 2.16 Å, 2 Cu at 2.27 Å and 1 Cd at 2.58 Å."]}, "run_times": {"this_property": ["Our DFT code, r²SCAN single point (8 atoms, 60 k-points): 9 s on 4 vCPUs (AMD EPYC).", "Our DFT code, HSE06 single point with band energies (8 atoms, 100 k-points, bands at 2 k-points): 2.0 min on 16 vCPUs (Intel Xeon).", "Our DFT code, r²SCAN single point with band energies (8 atoms, 5×5×5 k-mesh, bands at 4 k-points): 28 s on 4 vCPUs (Intel Xeon).", "Our DFT code, r²SCAN DFPT Γ-point phonons, permittivity and Born charges with their ground state (8 atoms, 128 k-points, 432-point k-mesh for the density and further k-points of its own for the field's response): 2.2 min on 16 vCPUs (AMD EPYC).", "pydefect, finite-size charge corrections, 11 runs: 2 to 4 s each on 4 vCPUs (Intel Xeon), summing to 35 s.", "Our DFT code, HSE06 single point of the perfect supercell for the step to the valence-band top (48 atoms, 1 k-point): 41 s on 16 vCPUs (Intel Xeon).", "Our DFT code, HSE06 single point with band edges for the step to the valence-band top (8 atoms, 125 k-points): 22 s on 16 vCPUs (Intel Xeon).", "Its runs, timed or not, include those on the perfect crystal, and the semilocal search for the defect's structures."]}}